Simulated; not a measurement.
{"formula": "NiRuF6", "space_group": "R-3", "property": "phonon spectrum", "method": {"name": "harmonic phonons by finite displacements in r²SCAN+U", "program": "The DFT code for the forces and phonopy 4.13 for the dynamical matrices, with our own scripts for the force constants, their interpolation and the sums", "known_error": "In our tests of r²SCAN on magnetic insulators, mostly with a U, the highest optical frequency at Γ, without any longitudinal shift, was typically 1% from the measured one and at worst 35% (17 crystals), and the entropy, which lacks the spins' part, up to 22% too low (4). Those tests had phonopy's usual interpolation, and not this one, which hasn't been tested against measurement. It's least sure for the softest sound waves, which it can make too stiff or too soft, and so for the displacements, above all in layers, chains or molecules."}, "notes": ["The force constants are from frozen waves at 8 distinct wavevectors, on a superlattice that is at least 9 Å across.", "Its magnetic state has less symmetry than its space group, as has any distortion that comes with it, which can split modes, and where it makes two kinds of one named point, the softer is listed.", "The LO–TO splitting is from Born charges and ε∞ found by perturbation theory with PBEsol+U, on the crystal as relaxed in PBEsol+U, with a U of 6.2 eV on Ni and 3.5 eV on Ru, so the longitudinal modes and the highest frequency are less sure than the rest.", "The optical frequencies at Γ are without the shift of the longitudinal modes.", "On a superlattice under 10 Å across the displacements may be off by 5% or more, since it has few of the long waves on which they rest.", "The sums over the modes are given whether or not the crystal survives to each temperature, and leave out anharmonicity, thermal expansion and the spins' part.", "An instability between the calculated wavevectors could be missed, as could a weak one to a uniform strain.", "The Debye temperature is that of a Debye spectrum with the same mean frequency, and can lie far from the usual one, which rests on the sound waves.", "Wavevectors q are in the reciprocal axes of the conventional cell.", "The remaining notes are on the crystal's structure and ground state.", "r²SCAN+U can choose the wrong magnetic order, or give one to a crystal that really has none."], "caution": "The crystal's structure or ground state is in some doubt; see the notes after the results.", "values": {"has_imaginary_modes": false, "highest_frequency_cm-1": 673, "optical_frequencies_at_gamma_cm-1": [142, 144, 190, 196, 213, 232, 233, 242, 258, 262, 282, 295, 349, 357, 363, 387, 543, 553, 555, 567, 627], "highest_longitudinal_frequency_at_gamma_cm-1": 673, "frequencies_at_zone_boundary_cm-1": {"q = (0, 1/2, 1)": [79, 89, 121, 128, 136, 184, 184, 190, 196, 228, 238, 256, 272, 275, 301, 344, 350, 371, 399, 564, 572, 580, 588, 620], "q = (1/2, 0, 1/2)": [104, 110, 115, 116, 126, 145, 165, 200, 201, 234, 239, 268, 296, 314, 326, 327, 346, 361, 402, 546, 556, 562, 624, 650], "q = (0, 0, 3/2)": [106, 107, 112, 113, 149, 160, 181, 204, 214, 220, 223, 256, 304, 322, 324, 327, 337, 348, 390, 543, 546, 560, 623, 673]}, "dispersion_cm-1": {"(ζ, 0, 0)": {"ζ = 0": [0, 0, 0, 142, 144, 190, 199, 215, 232, 239, 242, 258, 263, 282, 295, 351, 357, 368, 392, 543, 553, 564, 627, 662], "ζ = 3/8*": [74, 79, 114, 131, 136, 162, 182, 200, 207, 221, 246, 262, 274, 305, 328, 336, 358, 366, 384, 552, 555, 559, 625, 649], "ζ = 3/4*": [66, 103, 122, 124, 139, 166, 185, 209, 213, 218, 235, 261, 283, 307, 316, 331, 338, 387, 399, 542, 548, 564, 620, 660], "ζ = 9/8*": [71, 81, 121, 128, 136, 180, 188, 192, 209, 228, 232, 258, 284, 301, 329, 342, 348, 356, 377, 549, 550, 562, 623, 662], "ζ = 3/2": [79, 89, 121, 128, 136, 184, 184, 190, 196, 228, 238, 256, 272, 275, 301, 344, 350, 371, 399, 564, 572, 580, 588, 620]}, "(ζ, ζ, 0)": {"ζ = 0": [0, 0, 0, 142, 144, 190, 200, 215, 232, 238, 242, 258, 263, 282, 295, 349, 357, 374, 387, 543, 555, 564, 627, 661], "ζ = 1/6*": [43, 80, 83, 134, 143, 181, 194, 198, 208, 214, 252, 262, 268, 298, 320, 337, 359, 370, 392, 545, 555, 568, 627, 649], "ζ = 1/4*": [66, 114, 117, 127, 138, 155, 180, 189, 209, 224, 248, 264, 270, 300, 329, 335, 346, 368, 420, 547, 552, 575, 622, 638], "ζ = 1/3*": [86, 108, 115, 138, 143, 153, 174, 185, 208, 236, 239, 260, 271, 297, 307, 338, 366, 370, 451, 543, 555, 583, 615, 623], "ζ = 1/2": [81, 82, 120, 135, 140, 177, 189, 190, 205, 230, 236, 253, 258, 280, 297, 352, 372, 392, 481, 559, 569, 574, 590, 611]}, "(0, 0, ζ)": {"ζ = 0": [0, 0, 0, 142, 144, 190, 197, 223, 232, 241, 242, 258, 267, 282, 295, 357, 357, 363, 388, 543, 553, 558, 627, 673], "ζ = 3/8*": [29, 29, 43, 142, 142, 190, 197, 216, 228, 232, 243, 261, 273, 288, 298, 346, 358, 370, 385, 543, 552, 558, 627, 673], "ζ = 3/4*": [58, 59, 84, 135, 139, 189, 197, 203, 218, 228, 235, 260, 289, 303, 305, 335, 350, 371, 384, 544, 548, 559, 626, 673], "ζ = 9/8*": [85, 87, 121, 124, 129, 180, 184, 202, 215, 223, 227, 258, 301, 313, 320, 328, 339, 360, 389, 544, 545, 560, 624, 673], "ζ = 3/2": [106, 107, 112, 113, 149, 160, 181, 204, 214, 220, 223, 256, 304, 322, 324, 327, 337, 348, 390, 543, 546, 560, 623, 673]}}, "density_of_states": {"bin_width_cm-1": 40, "percent_of_modes": [0, 3, 8, 11, 10, 11, 10, 8, 8, 7, 2, 1, 0, 7, 5, 6, 2]}, "mean_frequency_cm-1": 305, "mean_frequency_by_element_cm-1": {"Ni": 227, "Ru": 277, "F": 323}, "debye_temperature_of_the_mean_frequency_K": 585, "widest_gap_cm-1": 58, "branch_groups": [{"branches": 19, "range_cm-1": [0, 481], "kinetic_energy_percent": {"F": 73, "Ni": 16, "Ru": 12}}, {"branches": 5, "range_cm-1": [539, 673], "kinetic_energy_percent": {"F": 84, "Ru": 15}}], "zero_point_energy_meV_per_atom": 56.8, "vibrational_free_energy_meV_per_atom": {"50 K": 57, "100 K": 55, "200 K": 44, "298 K": 25, "600 K": -71, "1000 K": -254}, "vibrational_entropy_J_per_K_mol_atoms": {"50 K": 1.4, "100 K": 5.6, "200 K": 14.7, "298 K": 22.1, "600 K": 37.7, "1000 K": 50.0}, "isochoric_heat_capacity_J_per_K_mol_atoms": {"50 K": 3.3, "100 K": 9.3, "200 K": 16.9, "298 K": 20.4, "600 K": 23.6, "1000 K": 24.4}, "isochoric_specific_heat_at_298_K_J_per_g_K": 0.595, "mean_on_site_force_constant_N_per_m": {"Ni": 218, "Ru": 691, "F": 148}, "rms_displacement_along_one_axis_at_298_K_Å": {"Ni": 0.084, "Ru": 0.075, "F": 0.108}, "rms_displacement_along_one_axis_at_0_K_Å": {"Ni": 0.041, "Ru": 0.033, "F": 0.062}, "rms_displacement_by_axis_at_298_K_Å": {"Ni": {"c": 0.08, "perpendicular to c": 0.085}, "Ru": {"c": 0.072, "perpendicular to c": 0.077}, "F": {"c": 0.111, "perpendicular to c": 0.106}}}, "structure": {"cell": {"a": 4.946, "c": 13.698}, "sites": [["Ni", "3a", 0, 0, 0], ["Ru", "3b", 0, 0, 0.5], ["F", "18f", 0.009, 0.3608, 0.2492]], "relaxed_in": "r²SCAN+U (U = 2.4 eV on Ni)", "starting_structure": "a calculated one, made by putting other elements into a structure from the Materials Project or the Crystallography Open Database and relaxing it with the learned potential PET-OMat"}, "ground_state": {"method": "r²SCAN+U", "program": "dft", "energy_above_hull_meV_per_atom": 0, "magnetic_order": "antiferromagnetic"}, "notes_on_the_results": {"notes": ["For the interpolation, each force constant, apart from the dipoles' part, which is summed by Ewald's method, is shared among its pair's periodic images, with weights that fall as the seventh power of their distance, and the shares are then adjusted to meet Born and Huang's conditions of rotational invariance and zero stress. That leaves the modes at the superlattice's own wavevectors as they were calculated.", "The zone's boundary is listed only where a wave doubles the cell. The softest mode there has 42% of its kinetic energy on Ru, 33% on F and 25% on Ni.", "The forces are those of its calculated antiferromagnetic order at 0 K.", "The dispersion's lines are in the reciprocal axes of the conventional cell, and run from Γ up to the wave that doubles the primitive cell. A point with * is interpolated, which is least sure for the lowest branches, and can make a real mode imaginary, or an imaginary one real. At ζ = 0 the longitudinal modes have their shift for that direction. On a superlattice under 10 Å across, a low mode with * can be off by half or more, as one was in our test of HfVGe. The moments make some equivalent directions unlike. Each line is only one of those, and its indices don't say which.", "The remaining notes are on the crystal's structure and ground state.", "In its magnetic order, a distortion strains the crystal by up to 0.8% and shifts atoms by up to 0.02 Å, which is averaged out in the structure that is given.", "The crystal has moments on Ru, which has no U, and in our tests on such compounds the gap in r²SCAN+U was typically a third of HSE06's.", "The ground state leaves out spin–orbit coupling, which is strong on Ru, and can change or remove the moments, and with them the order and any gap."]}, "run_times": {"this_property": ["r²SCAN+U single point, 124 runs (spin-polarised): from 40 s (16 atoms, 384 k-points) to 3.1 min (32 atoms, 192 k-points) on 16 vCPUs (AMD EPYC), summing to 3.6 h.", "PBEsol+U single point, 4 runs (16 atoms, spin-polarised): from 10 s (24 k-points, light settings) to 18 s (60 k-points) on 4 vCPUs (AMD EPYC), summing to 53 s.", "PBEsol+U single point (16 atoms, 200 k-points, spin-polarised): 19 s on 16 vCPUs (AMD EPYC).", "PBEsol+U search for the lowest filling of the orbitals, 2 runs (16 atoms, 18 k-points, spin-polarised, light settings): 9 to 66 s each on 4 vCPUs (AMD EPYC).", "PBEsol+U relaxation (16 atoms, 60 k-points, spin-polarised, 7 steps): 20 s on 16 vCPUs (AMD EPYC).", "PBEsol+U single point with band energies, 3 runs (16 atoms, 200 k-points, spin-polarised): from 18 s (bands at 45 k-points) to 28 s (bands at 191 k-points) on 16 vCPUs (AMD EPYC), summing to 69 s.", "PBEsol+U DFPT permittivity and Born charges with their ground state (16 atoms, 72 k-points, further k-points of its own for the field's response, spin-polarised): 1.9 min on 16 vCPUs (AMD EPYC).", "phonopy, phonon spectrum and thermal properties from given force constants (8 atoms): 4 s on 4 vCPUs (AMD EPYC).", "phonopy, phonon spectrum and thermal properties from given force constants (8 atoms): 18 s on 1 vCPU (Intel Xeon).", "phonopy, phonon density of states from given force constants (8 atoms): 8 s on 1 vCPU (Intel Xeon).", "phonopy, phonon dispersion from given force constants (8 atoms): 1 s on 1 vCPU (Intel Xeon).", "Together these used 59 vCPU-hours."]}}